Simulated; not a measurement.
{"formula": "FeNiAu", "space_group": "Imm2", "property": "relaxed structure and formation energy", "method": {"name": "r²SCAN", "program": "our DFT code", "known_error": "On magnetic metals in our tests, it missed measured formation enthalpies by 0.08 eV per atom and volumes by 2% on average. Its competing phases and elements may have used any of our builds. Put on one zero, their energies agreed within 0.13 meV per atom in nine of ten, but about one magnetic run in fifty ended in another state."}, "notes": ["The values with spin–orbit coupling rest on a further run, with no atom moved and the spins started along c. All the others leave it out. In our tests on six compounds, our DFT code and VASP differed by 0.01 eV per atom on average in the coupling's effect on the formation energy.", "The hull is built from a list of measured and predicted phases of these elements, in the same method. Most of those were relaxed by a learned potential and then loosely by DFT, which in a few left the potential's cell as it was.", "In our tests the cohesive energies of 22 transition metals missed by 0.4 eV per atom on average, and a compound carries its elements' errors in proportion.", "The states at the Fermi level are averaged over about 0.1 eV.", "The formation energy is relative to ferromagnetic bcc Fe, ferromagnetic fcc Ni and fcc Au.", "Our list of phases has no other structure of this formula, so none was compared.", "r²SCAN puts the magnetic metals Cr, Fe and Co too low in energy beside many of their compounds, so one that has been made can seem unstable, most of all where that element is among its competing phases. In our tests, the formation energies of CoSb, Co₂P, Zr₂Co, HfCo₂, FeGe, FeSi and Cr₃Si lay about 0.1 to 0.2 eV per atom above measured ones, but those of Pt's alloys with Cr or Fe (CrPt₃, FePt, FePt₃ and Fe₃Pt) lay about as far below.", "r²SCAN can give a metal moments that are too large, or that the real one lacks, and can choose the wrong order."], "values": {"formation_energy_eV_per_atom": 0.015, "energy_above_hull_meV_per_atom": 84, "cohesive_energy_eV_per_atom": 4.23, "band_gap_eV": 0.0, "states_at_fermi_level_per_eV_per_atom": 0.52, "unenhanced_sommerfeld_coefficient_mJ_per_K2_per_mol_of_atoms": 1.22, "density_g_per_cm3": 12.78, "volume_Å3_per_atom": 13.49, "magnetic_order": "ferromagnetic", "kind_of_order_is_decided_in_this_method": true, "net_moment_μB_per_formula_unit": 3.91, "formation_energy_with_spin_orbit_eV_per_atom": -0.002, "band_gap_with_spin_orbit_eV": 0.0, "states_at_fermi_level_with_spin_orbit_per_eV_per_atom": 0.52, "dimensions_of_bonding": 3, "is_polar": true, "nearest_neighbours_Å": {"Fe–Ni": 2.45, "Fe–Au": 2.69}, "neighbours": {"Fe": "4 Ni at 2.45 Å, 5 Au at 2.69 Å and 2 Fe at 2.92 Å", "Ni": "4 Fe at 2.45 Å, 5 Au (4 at 2.69 and 1 at 2.70 Å) and 2 Ni at 2.92 Å", "Au": "5 Fe at 2.69 Å, 5 Ni (4 at 2.69 and 1 at 2.70 Å) and 2 Au at 2.92 Å"}, "lowest_mixture_of_other_formulas": [{"formula": "FeNi", "space_group": "P4/mmm", "share_of_atoms": 0.667, "formation_energy_eV_per_atom": -0.105, "structure_is_from": "the Materials Project"}, {"formula": "Au", "share_of_atoms": 0.333}], "energy_above_that_mixture_meV_per_atom": 84}, "structure": {"cell": {"a": 2.922, "b": 3.246, "c": 8.534}, "sites": [["Fe", "2a", 0, 0, 0], ["Ni", "2a", 0, 0, 0.3688], ["Au", "2a", 0, 0, 0.6849]], "relaxed_in": "r²SCAN", "before_relaxation": {"source": "a calculated one from the Alexandria database", "space_group": "Imm2", "cell": {"a": 2.758, "b": 3.542, "c": 8.444}, "sites": [["Fe", "2a", 0, 0, 0], ["Ni", "2a", 0, 0, 0.363], ["Au", "2a", 0, 0, 0.6821]]}}, "notes_on_the_results": {"notes": ["DFT reaches this structure both by itself and after a learned potential has taken the relaxation's first steps. No distortion of lower symmetry was looked for, except any that an order of spins or orbitals brings, so the crystal may be unstable against one."]}, "run_times": {"relaxation_and_ground_state": ["The learned potential PET-OMat, first guess at the structure, which DFT may not use (3 atoms): 9 s on 4 vCPUs (AMD EPYC).", "Our DFT code, r²SCAN single point, 18 runs: from 10 s (3 atoms, 240 k-points, spin-polarised) to 69 s (12 atoms, 192 k-points, spin-polarised, light settings) on 4 vCPUs, summing to 7.9 min.", "Our DFT code, r²SCAN single point, 3 runs (12 atoms, 256 k-points, spin-polarised, light settings): 13 to 23 s each on 16 vCPUs (AMD EPYC), summing to 57 s.", "Our DFT code, r²SCAN relaxation, 3 runs (3 atoms, spin-polarised): from 17 s (432 k-points, 4 steps) to 53 s (972 k-points, 8 steps) on 4 vCPUs (Intel Xeon), summing to 93 s.", "Our DFT code, r²SCAN relaxation, 9 runs (spin-polarised): from 12 s (6 atoms, 432 k-points, 9 steps) to 80 s (3 atoms, 5,400 k-points, 14 steps) on 16 vCPUs, summing to 4.5 min.", "Our DFT code, r²SCAN single point with band energies (3 atoms, 5,400 k-points, bands at 766 k-points, spin-polarised): 22 s on 16 vCPUs (AMD EPYC).", "Our DFT code, r²SCAN single point with density of states (3 atoms, 3,600 k-points, spin-polarised): 16 s on 16 vCPUs (AMD EPYC).", "Our DFT code, r²SCAN+SOC single point with density of states (3 atoms, 3,600 k-points): 40 s on 16 vCPUs (AMD EPYC).", "Together these used 2.4 vCPU-hours."]}}